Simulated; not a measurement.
{"formula": "C20H28MnNa2O26", "space_group": "C2/m", "property": "effective masses", "method": {"name": "r²SCAN+U+rVV10 without spin–orbit coupling or phonons, as the bare bands' conductivity masses, averaged over each edge's carriers at 300 K", "program": "The DFT code and BoltzTraP2 26.3.1"}, "notes": ["A carrier's mass is the harmonic mean over directions.", "The distance to the next band is the least at one k-point, among the states within 0.1 eV of the edge.", "A density-of-states mass is that of one band with both spins which would hold as many carriers.", "The moments are held in their order, which a real crystal may have lost at 300 K. Another order, even of nearly the same energy, can halve or double a heavy mass.", "Values are capped at 50 mₑ. A heavier mass is only rough, and the interpolation's noise can make it far too light.", "These masses can depend strongly on the U, and with the same U two codes differed by a quarter in one of our tests. Real carriers in such a crystal may hop as small polarons, which are left out.", "Coordinates of k are in the reciprocal axes of the conventional cell.", "The remaining notes are on the crystal's structure and ground state.", "In our tests on oxides of divalent Mn or Ni, the gap in r²SCAN with a U was mostly too narrow, by up to 1.8 eV.", "r²SCAN+U+rVV10 can choose the wrong magnetic order, or give one to a crystal that really has none."], "caution": "Some of these results are doubtful; see the notes after them.", "structure": {"cell": {"a": 7.016, "b": 20.212, "c": 10.334, "beta": 102.4}, "sites": [["Na", "4i", 0.3172, 0, 0.3289], ["Mn", "2a", 0, 0, 0], ["H", "4h", 0, 0.1254, 0.5], ["H", "4h", 0, 0.3663, 0.5], ["H", "8j", 0.09, 0.1342, 0.0592], ["H", "8j", 0.0876, 0.3718, 0.0609], ["H", "8j", 0.1027, 0.039, 0.7686], ["H", "8j", 0.1178, 0.461, 0.933], ["H", "8j", 0.2298, 0.2491, 0.1577], ["H", "8j", 0.2233, 0.4617, 0.401], ["C", "4h", 0, 0.1788, 0.5], ["C", "4h", 0, 0.3128, 0.5], ["C", "8j", 0.1001, 0.2108, 0.6136], ["C", "8j", 0.0997, 0.2808, 0.6137], ["C", "8j", 0.1986, 0.1643, 0.7227], ["C", "8j", 0.1971, 0.3283, 0.7211], ["O", "4g", 0, 0.1051, 0], ["O", "4g", 0, 0.4013, 0], ["O", "4i", 0.0349, 0, 0.7929], ["O", "4i", 0.3149, 0, 0.094], ["O", "4i", 0.3284, 0, 0.5611], ["O", "8j", 0.2018, 0.1042, 0.6972], ["O", "8j", 0.2031, 0.3874, 0.6968], ["O", "8j", 0.2271, 0.1947, 0.1614], ["O", "8j", 0.226, 0.3125, 0.163]], "relaxed_in": "r²SCAN+U+rVV10 (U = 1.7 eV on Mn)", "starting_structure": "a measured one from the Crystallography Open Database"}, "values": {"electron_mass_mₑ": 6.0, "electron_masses_by_direction_mₑ": {"along a": 2.1, "along b": 30, "normal to the ab plane": "over 50"}, "electron_density_of_states_mass_mₑ": 6.0, "effective_density_of_conduction_states_at_300_K_per_cm3": 3.7e+20, "conduction_bottom_at": "Γ", "distance_to_the_next_conduction_band_of_its_spin_eV": 0.38, "distance_to_the_conduction_bottom_of_the_other_spin_eV": 0.01, "hole_mass_mₑ": "over 50", "hole_masses_by_direction_mₑ": {"along [101]": "over 50", "along b": "over 50", "at 21° from [10−1]": "over 50"}, "hole_density_of_states_mass_mₑ": 13, "effective_density_of_valence_states_at_300_K_per_cm3": 1.2e+21, "valence_top_at": "zone-boundary point k = (0, 0, 0.5)", "distance_to_the_next_valence_band_of_its_spin_eV": 0.07, "distance_to_the_valence_top_of_the_other_spin_eV": 1.39}, "ground_state": {"method": "r²SCAN+U+rVV10", "program": "dft", "energy_above_hull_meV_per_atom": 91, "magnetic_order": "ferromagnetic", "kind_of_order_is_decided_in_this_method": false}, "notes_on_the_results": {"notes": ["The conduction band comes within 0.02 eV of its bottom at the zone-boundary point k = (0, 0, 0.5) too.", "Electrons, whose edge lies at Γ: 2.13 mₑ along a, 30.3 along b and 1100 normal to the ab plane, with a harmonic mean of 5.95. Their band comes within 0.02 eV of that edge at the zone-boundary point k = (0, 0, 0.5), where the gap counts as direct. Their density-of-states mass, that of one band with both spins which would hold as many carriers as all their valleys do, is 6.01 mₑ. At the edge's own wavevector, the next band of its spin lies 0.54 eV higher. Among the states within 0.1 eV of the edge, that vertical distance falls to about 0.38 eV. The other spin's edge lies about 0.01 eV higher.", "Holes, whose edge lies at the zone-boundary point k = (0, 0, 0.5): 380 mₑ along [101], 850 along b and 4200 at 21° from [10−1], with a harmonic mean of 740. Their density-of-states mass, that of one band with both spins which would hold as many carriers as all their valleys do, is 13.1 mₑ. At the edge's own wavevector, the next band of its spin lies 0.08 eV lower. Among the states within 0.1 eV of the edge, that vertical distance falls to about 0.07 eV. The other spin's edge lies about 1.39 eV lower.", "The gap of these bands, 1.48 eV, is well under HSE06's, 2.57, so their edges may be other states than the real ones, or have other shapes.", "The remaining notes are on the crystal's structure and ground state.", "Its volume ends 6% smaller than in the measured structure from which it began. The calculation leaves out thermal and zero-point expansion.", "The magnetic order is undecided, since the lowest states are too close to rank with confidence. The spins lie 7.0 Å or more apart and hardly couple, so they would be paramagnetic at all but the lowest temperatures."], "on_the_method": {"known_error": "We have no test on magnets or on bands as narrow as its electrons' and holes', whose masses depend strongly on the functional and the U, and whose real carriers often hop as small polarons."}}, "run_times": {"this_property": ["r²SCAN+U+rVV10 single point with band energies, 6 runs (77 atoms, 80 k-points, spin-polarised): from 52 s (bands at 1 k-point) to 4.7 min (bands at 320 k-points) on 16 vCPUs, summing to 16 min.", "BoltzTraP2, band interpolation and Boltzmann transport (77 atoms, 6 bands, 222 irreducible k-points): 3 s on 4 vCPUs (AMD EPYC).", "Together these used 4.3 vCPU-hours."]}}